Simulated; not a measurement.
{"formula": "Bi2O2Te", "space_group": "I4/mmm", "property": "spin–orbit splittings at the band edges", "method": {"name": "r²SCAN with spin–orbit coupling", "program": "dft", "known_error": "In our tests on 11 semiconductors with no atom heavier than tellurium, r²SCAN's split-off energies were typically 5% under the measured ones (in Carrier and Wei, arXiv:cond-mat/0403409), while its gaps are usually too narrow, and its spin splittings have had only one test against measurement (Sakano et al., arXiv:1205.3005)."}, "notes": ["The bands, and so the gap, were made self-consistent with spin–orbit coupling, with no atom moved.", "The remaining notes are on the crystal's structure and ground state.", "Without spin–orbit coupling, the gap in r²SCAN of a compound of Pb, Bi or Po can be far wider than the real one, as it is in PbTe and Bi₂Te₃.", "With spin–orbit coupling a gap in r²SCAN is usually too narrow, so it needn't be nearer the real one than the gap without."], "values": {"r²SCAN_gap_without_the_coupling_eV": 0.13, "r²SCAN_gap_with_the_coupling_eV": 0.0}, "structure": {"cell": {"a": 3.989, "c": 12.79}, "sites": [["Bi", "4e", 0, 0, 0.3458], ["O", "4d", 0, 0.5, 0.25], ["Te", "2a", 0, 0, 0]], "relaxed_in": "r²SCAN", "starting_structure": "a calculated one from the Materials Project"}, "ground_state": {"method": "r²SCAN", "program": "dft", "energy_above_hull_meV_per_atom": 0, "magnetic_order": "none"}, "notes_on_the_results": {"notes": ["With the coupling any gap is under 0.05 eV in this functional, so there are no band edges to tell of.", "HSE06 with the coupling keeps a gap, of 0.06 eV."]}, "run_times": {"this_property": ["r²SCAN+SOC single point with band energies (5 atoms, 147 k-points, with a search for the band edges): 36 s on 16 vCPUs (AMD EPYC)."]}}